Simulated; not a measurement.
{"title": "Diffusion of Rh through WSi₂, by Si vacancies", "series": ["Guests in WSi₂, on the Si site", "Rh in silicides, on a non-metal's site"], "method": "Plane-wave PAW DFT in our DFT code, in a neutral periodic cell of the ideal crystal, of fixed size, at 0 K, with no zero-point energy or spin–orbit coupling. The learned potential PET-OMat-S 1.0 proposed starting structures, and gives none of the values. r²SCAN relaxed them with quicker settings: a 2×2×2 k-mesh, a smearing of 0.2 eV, coarser grids, larger cores for a host's late metals, and plane waves that fade out around 390 eV. r²SCAN's energies are single points at those structures, on a 5×5×5 mesh (interpolated from a coarser one) with that cutoff at 450 eV and a search for lower electronic and magnetic states, and are extrapolated from a smearing of 0.1 eV to none. PBEsol, RPBE and optB86b-vdW gave single points on the coarse mesh, with spin only where r²SCAN has moments and with those structures stretched to each one's own lattice, and take r²SCAN's correction for the mesh.", "search": "The potential found 15 forms and tried 51 paths between them. r²SCAN then made 14 relaxations, screened the saddles that could matter by single points, and made 5 climbing-image elastic bands, from bent starts. No saddle's vibrations were calculated. The search allows one vacancy, within 4.7 Å of the guest, and at most one host atom on a wrong site, so it leaves out clusters of vacancies. This is diffusion through the perfect lattice, while in a real film grain boundaries are often much faster.", "definitions": "The migration barrier is the highest saddle of the lowest path found on which the guest can travel without end, over the defect's lowest form. The pair has to travel as a whole, so the vacancy must also get round the guest, or leave it and come back. A binding energy is positive where the two attract. The activation energies are the highest saddle over the lone guest on its site, with and without the cost of making the vacancy, and hold at low temperature while few guests are paired. But where a vacancy costs less than the binding energy, most guests on these sites are paired in equilibrium, so the one with equilibrium vacancies counts from the pair, and equals the migration barrier. Clusters aren't allowed for. A guest that prefers another sort of site has to pay that difference too. A removed host atom goes to a reservoir at either of two limits. Each is where the host meets that pure element (body-centred cubic W; diamond-cubic Si) or, if that comes first, where the other element's vacancies cost nothing. Each method has its own limits, which are named as in r²SCAN. These are outer bounds, which ignore antisites, the host's other compounds and any that the guest would form. A relaxation volume is by how much the defect would swell the crystal at a fixed shape (which the bulk modulus also assumes), and directions are on the conventional cell's three axes.", "known_errors": "Against measurements, the main method's activation energies with equilibrium vacancies, taken at a pure element's chemical potential or midway between the two and not at these records' narrower limits, were 51% off on average (2.25 eV, and at worst 101% too high, for Mo in MoSi₂) for 10 cases in TiC, ZrC, NbC, NiAl, MoSi₂, TiSi₂, CoSi₂ and TiN, and 9 were too high. That misses our mark for the values. The other functionals erred alike. The cell's size and the search's limits explain a part. The rest, which wasn't tested, is probably that real samples are off stoichiometry, and diffuse by clusters of defects or along boundaries. So diffusion in a real film may be many decades faster. The barrier wasn't checked apart from the other terms. In tests, a final mesh 1.6 times as dense moved 9 barriers by 0.01 eV on average (0.4% of their size, and 0.03 eV at most), and 21 vacancies' formation energies by 0.03 eV on average (1.4% of their size, and 0.13 eV at most). Cells of twice the size moved 14 barriers by 0.09 eV on average (3.0% of their size, and 0.39 eV at most), and 12 vacancies' formation energies by 0.07 eV on average (2.3% of their size, and 0.29 eV at most). VASP in our DFT code's place moved 7 barriers by 0.01 eV on average (0.3% of their size, and 0.02 eV at most), and 4 vacancies' formation energies by 0.01 eV on average (0.3% of their size, and 0.02 eV at most). The search can miss a lower path or form. Of 53 routes that a test searched again, twice as hard and with other potentials, 4 ended with a saddle or a resting form over 0.1 eV lower, and 2 with one that much higher, by up to 23% of the barrier. Binding energies are less sure in proportion. The denser mesh moved 7 of them by 0.03 eV on average (9% of their size, and 0.06 eV at most), and the larger cells moved 10 by 0.04 eV (10%, and 0.14 eV at most).", "doubts": ["Some of these results are doubtful; see the notes after them."], "host": {"name": "WSi₂", "structure": "tetragonal MoSi₂ type", "space_group": "I4/mmm (139)", "r²SCAN lattice constants, Å": [3.212, 3.212, 7.804], "r²SCAN bulk modulus, GPa": 234, "supercell": "192 sites, at least 15.03 Å from their images", "formation energy, eV per atom": {"r²SCAN": -0.31, "PBEsol": -0.45, "RPBE": -0.3, "optB86b-vdW": -0.31}, "r²SCAN mean Bader charges, e": {"W": 0.09, "Si": -0.05}, "r²SCAN chemical potentials, in eV from the pure elements'": {"Si-rich": {"W": -0.93, "Si": 0.0}}}, "values": {"migration barrier, eV": {"r²SCAN": 0.95, "PBEsol": 0.79, "RPBE": 0.75, "optB86b-vdW": 0.73}, "vacancy's formation energy, eV": {"against pure Si": {"PBEsol": 2.3, "RPBE": 1.8, "optB86b-vdW": 1.94}, "Si-rich": {"PBEsol": 2.3, "RPBE": 1.8, "optB86b-vdW": 1.94}}, "activation energy with equilibrium vacancies, eV": {"Si-rich": {"r²SCAN": 2.63, "PBEsol": 2.84, "RPBE": 2.31, "optB86b-vdW": 2.42}}, "binding energy of the lowest pair, eV": {"r²SCAN": 0.35, "PBEsol": 0.26, "RPBE": 0.25, "optB86b-vdW": 0.25}, "activation energy at a fixed concentration of vacancies, eV": {"r²SCAN": 0.6, "PBEsol": 0.54, "RPBE": 0.51, "optB86b-vdW": 0.48}, "r²SCAN binding energy of a pair 4.51 Å apart, partly with the quicker settings, eV": -0.23, "the path's highest hop that moves the guest": {"in which": "the guest moves 0.96 Å", "its top over the lowest pair, eV": {"r²SCAN": 0.28, "PBEsol": 0.25, "RPBE": 0.25, "optB86b-vdW": 0.25}}, "directions": "That barrier is for travel within the (0 0 1) plane or any equivalent. A vacancy that goes further than 4.7 Å from the guest wasn't tried, and might open more directions at that barrier.", "migration barrier in all three dimensions (an upper bound), eV": {"r²SCAN": 2.97, "PBEsol": 2.88, "RPBE": 2.71, "optB86b-vdW": 2.7}}, "rates": {"about": "Each is log₁₀ of a rate in s⁻¹, as ν exp(−E/kT) with that functional's energy. ν is 4.7 THz, the frequency in a sine-shaped well of the limiting hop's r²SCAN height, length and mass. That leaves out the entropy and the number of equivalent hops, which can add two or more decades, and an error of 0.1 eV is 0.75 decades at 400 °C.", "one pair's passages over the highest saddle": {"100 °C": {"r²SCAN": -0.2, "PBEsol": 2.0, "RPBE": 2.5, "optB86b-vdW": 2.8}, "400 °C": {"r²SCAN": 5.5, "PBEsol": 6.7, "RPBE": 7.0, "optB86b-vdW": 7.2}, "800 °C": {"r²SCAN": 8.2, "PBEsol": 8.9, "RPBE": 9.1, "optB86b-vdW": 9.2}}}, "the lowest form, in r²SCAN": {"form": "The guest lies off the sites, 1.31 Å from the nearest. Empty sites: Si (1.3 Å from the guest), Si (1.3 Å from the guest).", "guest's nearest atoms' distances, Å": {"W": [2.51, 2.51, 3.17, 3.17, 3.18, 3.18], "Si": [2.53, 2.53, 2.54, 2.54]}, "guest's Bader charge, e": -0.55, "guest's Bader volume, Å³": 17.1, "guest's moment, μB": 0.0, "relaxation volume, Å³": 0.7}, "the highest saddle, in r²SCAN": {"on a hop in which": "an atom of Si moves 2.38 Å", "that atom's nearest atoms' distances, Å": {"Rh": [2.35], "W": [2.38, 2.43, 3.01], "Si": [2.54, 2.64, 2.75]}, "guest's nearest atoms' distances, Å": {"Si": [2.35, 2.51, 2.53, 2.54, 2.63], "W": [2.62, 2.7, 2.73, 2.74, 2.78]}, "guest's Bader charge, e": -0.9, "guest's Bader volume, Å³": 15.5, "guest's moment, μB": 0.0, "relaxation volume, Å³": 4.4, "atoms around the guest (x y z from it, Å)": "Si 2.08 -0.83 -0.69; Si -1.57 -1.54 -1.21; Si 1.54 1.60 -1.21; Si -1.61 1.57 -1.18; W -0.06 0.03 -2.62; Si -0.05 0.01 2.63; W 1.53 1.69 1.46; W -1.69 -1.60 1.43; W 1.55 -1.67 1.52; W -1.71 1.66 1.43; Si -0.02 -3.12 0.09; Si -0.06 3.21 0.11; Si -3.23 0.02 0.11"}, "path": {"about": "Energies here are r²SCAN's with the quicker settings, over form A, which is the lowest with the final ones. These hops can be repeated without end, and each round advances the guest by 1.61 Å along [0 1 0] on average.", "forms": {"A": {"energy, eV": 0.0, "form": "The guest lies off the sites, 1.31 Å from the nearest. Empty sites: Si (1.3 Å from the guest), Si (1.3 Å from the guest)."}, "B": {"energy, eV": 0.17, "form": "The guest is on a site of Si, 0.36 Å from its centre. Empty site: Si (2.3 Å from the guest)."}, "C": {"energy, eV": 0.64, "form": "The guest is on a site of Si, 0.19 Å from its centre. Empty site: Si (3.0 Å from the guest)."}}, "hops": [{"from": "A", "to": "B", "in which": "the guest moves 0.96 Å", "top, eV": 0.31}, {"from": "B", "to": "C", "in which": "an atom of Si moves 2.38 Å", "top, eV": 0.89}, {"from": "C", "to": "B", "in which": "an atom of Si moves 2.38 Å", "top, eV": 0.89}, {"from": "B", "to": "A", "in which": "the guest moves 0.96 Å", "top, eV": 0.31}]}, "notes_on_the_results": {"doubts": ["In r²SCAN the guest and a vacancy on the Si sites still repel by 0.23 eV when 4.51 Å apart. If that comes from the cell's size, that site's solution, binding and activation energies are off by up to as much.", "A host atom's hop limits the path, and atoms can take wrong sites well under its top. Cycles with two host atoms on wrong sites weren't tried, so the barrier is an upper bound."]}, "run_times": ["r²SCAN relaxation of the perfect supercell, in our DFT code (192 atoms): 130 s on 16 vCPUs (AMD EPYC).", "r²SCAN single points at the full cutoff, on the fine mesh with a search for lower electronic states, and on the coarse mesh, in our DFT code, 7 runs (191 to 192 atoms): 734 to 1,977 s each on 32 vCPUs (AMD EPYC, Intel Xeon).", "single points in PBEsol, RPBE, optB86b-vdW, in our DFT code, 4 runs (191 to 192 atoms): 272 to 5,430 s each on 8 vCPUs (AMD EPYC, AMD EPYC 9755, Intel Xeon).", "relaxations of a reference crystal or molecule in each functional, in our DFT code, 8 runs (1 to 8 atoms): 5 to 49 s each on 8 vCPUs (AMD EPYC).", "a search for forms and paths with the learned potential PET-OMat-S 1.0, which only proposes structures (191 atoms): 604 s on 8 vCPUs (Intel Xeon).", "a stretch of the search for the lowest path, which is many r²SCAN relaxations and elastic bands, in our DFT code, 4 runs (191 atoms): 330 to 3,983 s each on 16 vCPUs (AMD EPYC, Intel Xeon).", "a search for single sites' forms with the learned potential PET-OMat-S 1.0, which only proposes structures, 2 runs (191 to 192 atoms): 84 to 248 s each on 4 vCPUs (AMD EPYC, Intel Xeon).", "r²SCAN relaxations of one site, in our DFT code, 2 runs (191 to 192 atoms): 141 to 411 s each on 8 vCPUs (AMD EPYC)."]}